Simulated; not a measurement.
{"formula": "Ir3S8", "space_group": "R-3", "property": "relaxed structure and formation energy", "method": {"name": "r²SCAN", "program": "dft", "known_error": "On compounds other than oxides and halides in our tests, it missed measured formation enthalpies by 0.06 eV per atom and volumes by 1.6% on average."}, "notes": ["A learned potential took the relaxation's first steps, and DFT finished it. No distortion of lower symmetry was looked for, except any that an order of spins or orbitals brings, so the crystal may be unstable against one.", "The values with spin–orbit coupling rest on a further run, with no atom moved and the spins started along c. All the others leave it out.", "The hull is built from a list of measured and predicted phases of these elements, in the same method. Most of those were relaxed by a learned potential and then loosely by DFT, which in a few left the potential's cell as it was.", "In our tests the cohesive energies of 22 transition metals missed by 0.4 eV per atom on average, and a compound carries its elements' errors in proportion.", "A label such as S1 counts that element's sites, in the structure's order.", "The formation energy is relative to fcc Ir and orthorhombic S₈.", "Its two gaps alone don't show whether spin–orbit coupling has inverted the bands."], "caution": "Some of these results are doubtful; see the notes after them.", "values": {"formation_energy_eV_per_atom": -0.439, "energy_above_hull_meV_per_atom": 0, "cohesive_energy_eV_per_atom": 4.53, "band_gap_eV": 0.0, "states_at_fermi_level_per_eV_per_atom": 0.05, "unenhanced_sommerfeld_coefficient_mJ_per_K2_per_mol_of_atoms": 0.12, "density_g_per_cm3": 7.53, "volume_Å3_per_atom": 16.71, "magnetic_order": "antiferromagnetic", "kind_of_order_is_decided_in_this_method": true, "net_moment_μB_per_formula_unit": 0.0, "formation_energy_with_spin_orbit_eV_per_atom": -0.434, "band_gap_with_spin_orbit_eV": 0.1, "dimensions_of_bonding": 3, "is_polar": false, "nearest_neighbours_Å": {"S–S": 2.13, "Ir–S": 2.34}, "neighbours": {"Ir": "6 S (2 at 2.34, 2 at 2.37 and 2 at 2.39 Å) [IrS₆ octahedron, angles 83 to 97°]", "S1": "3 Ir at 2.34 Å and 1 S at 2.56 Å", "S2": "1 S at 2.13 Å and 2 Ir at 2.37 and 2.39 Å"}, "shortest_distances_of_other_pairs_Å": {"Ir–Ir": 4.0}, "lowest_mixture_of_other_formulas": [{"formula": "IrS2", "space_group": "Pnma", "share_of_atoms": 0.818, "formation_energy_eV_per_atom": -0.52, "structure_is_from": "the Materials Project"}, {"formula": "S", "share_of_atoms": 0.182}], "energy_above_that_mixture_meV_per_atom": -13}, "structure": {"cell": {"a": 7.993, "c": 9.965}, "sites": [["Ir", "9d", 0.5, 0, 0.5], ["S", "6c", 0, 0, 0.1283], ["S", "18f", 0.0208, 0.264, 0.3679]], "relaxed_in": "r²SCAN", "before_relaxation": {"source": "a calculated one from the Materials Project", "space_group": "R-3", "cell": {"a": 7.992, "c": 9.979}, "sites": [["Ir", "9d", 0.5, 0, 0.5], ["S", "6c", 0, 0, 0.1277], ["S", "18f", 0.0217, 0.2641, 0.368]]}}, "notes_on_the_results": {"notes": ["The states at the Fermi level are averaged over about 0.1 eV. Its bands overlap so little that this average may be what gives it most of them, so they and the Sommerfeld coefficient are only rough.", "Learned potentials relaxed some other structures of this formula and put them higher, and DFT didn't calculate them, so one may still be lower. The nearest is in space group P-1, and is estimated to lie about 15 meV per atom higher.", "The relaxed crystal is itself among the listed phases, one from the Materials Project, and the Materials Project or the COD lists a sample in its space group.", "DFT often gives a metal weak moments that the real one lacks, so this one's may not be real.", "Any gap is under 0.05 eV, as the valence and conduction bands touch or nearly do.", "Its bands, in r²SCAN, touch or overlap only slightly, and that functional can close a real gap."]}, "run_times": {"relaxation_and_ground_state": ["r²SCAN single point, 2 runs (11 atoms): 5 s (250 k-points, light settings) and 14 s (54 k-points, spin-polarised) on 4 vCPUs (AMD EPYC).", "r²SCAN single point, 13 runs (spin-polarised): from 7 s (11 atoms, 250 k-points, light settings) to 94 s (22 atoms, 324 k-points) on 16 vCPUs, summing to 5.5 min.", "r²SCAN relaxation (11 atoms, 250 k-points, spin-polarised, 5 steps): 40 s on 16 vCPUs (Intel Xeon).", "r²SCAN single point with band energies, 2 runs (22 atoms, 324 k-points, spin-polarised): 27 s (bands at 32 k-points) and 32 s (bands at 147 k-points) on 16 vCPUs (AMD EPYC).", "r²SCAN single point with density of states (22 atoms, 4×4×4 k-mesh, 8×8×8 k-mesh for the density of states, spin-polarised): 20 s on 16 vCPUs (AMD EPYC).", "r²SCAN+SOC single point with density of states (22 atoms, 4×4×4 k-mesh, 8×8×8 k-mesh for the density of states): 5.2 min on 16 vCPUs (AMD EPYC).", "r²SCAN+SOC single point with band energies, 2 runs (22 atoms, 4×4×4 k-mesh): 95 s (bands at 9 k-points) and 25 min (with a search for the band edges) on 16 vCPUs.", "Together these used 11 vCPU-hours."]}}